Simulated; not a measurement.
{"formula": "IrSiS", "space_group": "P2_1", "property": "electric field gradients and quadrupole couplings", "method": {"name": "r²SCAN", "program": "dft", "known_error": "These runs use's own PAW data, which differ from the ground state's."}, "notes": ["The gradients are for atoms at rest. Vzz is the tensor's principal value of largest size. A coupling is the size of eQVzz/h, for the isotope's tabulated quadrupole moment Q (Stone, IAEA, INDC(NDS)-0833, 2021). A site's number counts its element's sites in the structure's order.", "Spin–orbit coupling is left out, which can move the gradients at and beside Ir. In our tests it moved some heavy elements' by next to nothing, and Bi's in Bi₂Se₃ by over half."], "caution": "Some of these results are doubtful; see the notes after them.", "values": {"sites": {"Ir1": {"Vzz_1e21_V_per_m2": 24.0, "asymmetry": 0.6, "Vzz_axis": "at 82° to its shortest bond (to S)", "isotope": "191Ir", "quadrupole_coupling_size_MHz": 473, "highest_NQR_line_MHz": 250}, "Ir2": {"Vzz_1e21_V_per_m2": 15.7, "asymmetry": 0.44, "Vzz_axis": "towards a neighbouring S", "isotope": "191Ir", "quadrupole_coupling_size_MHz": 310, "highest_NQR_line_MHz": 160}, "Si1": {"Vzz_1e21_V_per_m2": -7.67, "asymmetry": 0.17}, "Si2": {"Vzz_1e21_V_per_m2": 5.93, "asymmetry": 0.54}, "S1": {"Vzz_1e21_V_per_m2": 3.53, "asymmetry": 0.68, "isotope": "33S", "quadrupole_coupling_size_MHz": 5.93, "highest_NQR_line_MHz": 3.19}, "S2": {"Vzz_1e21_V_per_m2": 3.62, "asymmetry": 0.89, "isotope": "33S", "quadrupole_coupling_size_MHz": 6.07, "highest_NQR_line_MHz": 3.41}}}, "structure": {"cell": {"a": 5.876, "b": 5.864, "c": 5.974, "beta": 112.9}, "sites": [["Ir", "2a", 0.2221, 0, 0.4557], ["Ir", "2a", 0.2284, 0.5012, 0.956], ["Si", "2a", 0.162, 0.8666, 0.0631], ["Si", "2a", 0.3447, 0.3718, 0.3783], ["S", "2a", 0.1656, 0.6138, 0.5585], ["S", "2a", 0.3459, 0.1054, 0.877]], "relaxed_in": "r²SCAN", "starting_structure": "a calculated one from the Alexandria database"}, "ground_state": {"method": "r²SCAN", "program": "dft", "energy_above_hull_meV_per_atom": 41, "magnetic_order": "none"}, "notes_on_the_results": {"notes": ["By Löwdin's projections in the DFT code, Ir1's d orbitals hold 7.96 electrons, and dxy + dx²−y² − (dxz + dyz)/2 − dz² is +0.18, with z along the axis of Vzz; Ir2's d orbitals hold 7.99 electrons, and dxy + dx²−y² − (dxz + dyz)/2 − dz² is +0.16, with z along the axis of Vzz. These counts move charge from anions to cations, so they compare only between sites with like neighbours, and to about 0.03 electron. A positive imbalance makes Vzz more positive, but uneven p orbitals, which aren't counted, often outweigh it.", "The gradient at Ir1 and Ir2 is less sure than the known error says.", "Where the asymmetry is near 1, Vzz's sign and axis say little.", "The remaining notes are on the crystal's structure and ground state.", "The crystal lies 41 meV per atom above another structure of this formula, one built by analogy with a form of IrSiTe, in space group P2_1/c.", "At its size, the gap in r²SCAN is typically 20 to 40% too narrow, by our tests, and can be under half the real one."]}, "run_times": {"this_property": ["r²SCAN single point with electric field gradients (12 atoms, 192 k-points): 22 s on 4 vCPUs (Intel Xeon).", "r²SCAN single point (12 atoms, 192 k-points): 33 s on 4 vCPUs (AMD EPYC).", "Together these used 3.7 vCPU-minutes."]}}